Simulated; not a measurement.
{"formula": "Ag5Se2F2", "space_group": "C2/m", "property": "orbital make-up of the electronic states", "method": {"name": "r²SCAN, with Löwdin's projections of the states", "program": "our DFT code", "known_error": "In our tests on 61 crystals, our DFT code and VASP agreed within 0.05 eV on a centre and 1 point on a share nine times in ten, but another choice of orbitals often changes a share by 10 to 60% of itself, and typically moves a centre by 0.1 eV, or by 0.3 for an early metal's d and 0.7 for a metal's p."}, "notes": ["Our DFT code projects the states on free atoms' orbitals, made orthogonal by Löwdin's method, and our own script averages over energy, so counts and shares are approximate.", "A shell's centre is the mean energy of the middle 80% of its filled states, over all its element's atoms, and its marks are the means around their 10% and 90% points. Its count includes its share of the bonds, so a formally empty shell has one too.", "What a shell has below the lowest energy that is counted, as in the 2s bands of N, O and F, is left out, so its count can be short.", "Energies are from the Fermi level, and states are counted down to −12 eV. A shell may have gaps between its marks, so its centre is a mean and needn't be a level. Weight in a distant band can pull a mark far out, and the centre too.", "Densities of states are of both spins, and are converged to about 5%, except beside narrow peaks and in dips. Those at the Fermi level are averaged over about 0.1 eV, so beside a steep edge they take in its tail.", "The rest of the states lies in shells that aren't named, such as most elements' outer s, or in no orbital, as between the atoms. Most metals' empty p shells aren't projected on, so their neighbours' counts and shares take in part of that weight.", "These states are calculated without spin–orbit coupling, which would split Se 4p."], "values": {"filled_shells": {"Ag 4d": {"electrons_per_atom": 9.8, "centre_eV": -3.3, "lower_mark_eV": -4.9, "upper_mark_eV": -1.6}, "Se 4p": {"electrons_per_atom": 4.7, "centre_eV": -3.03, "lower_mark_eV": -5.5, "upper_mark_eV": -0.4}, "F 2p": {"electrons_per_atom": 5.7, "centre_eV": -3.97, "lower_mark_eV": -5.1, "upper_mark_eV": -1.6}}, "states_at_the_fermi_level_per_eV_per_atom": 0.35, "mean_states_per_eV_per_atom_in_ranges_from_the_fermi_level": {"−1.5 to 0 eV": 0.61, "−0.3 to 0 eV": 0.49, "0 to 0.3 eV": 0.31, "0 to 1.5 eV": 0.078}, "shares_at_the_fermi_level_percent": {"Se 4p": 55, "Ag 4d": 34, "F 2p": 4, "the rest": 7}, "states_at_the_fermi_level_per_eV_per_atom_of_its_element": {"Ag 4d": 0.21, "Se 4p": 0.87, "F 2p": 0.06}}, "structure": {"cell": {"a": 13.261, "b": 4.121, "c": 7.469, "beta": 116.35}, "sites": [["Ag", "2a", 0, 0, 0], ["Ag", "4i", 0.1237, 0, 0.4315], ["Ag", "4i", 0.3311, 0, 0.9848], ["Se", "4i", 0.0964, 0, 0.7758], ["F", "4i", 0.3135, 0, 0.6586]], "relaxed_in": "r²SCAN", "starting_structure": "a calculated one from the Alexandria database"}, "ground_state": {"method": "r²SCAN", "program": "our DFT code", "energy_above_hull_meV_per_atom": 58, "magnetic_order": "none"}, "notes_on_the_results": {"notes": ["Within 1.5 eV of the Fermi level the density of states, per eV and atom and averaged over about 0.1 eV, is highest (0.80) at the lower end of that range. Unaveraged, it is under 0.002, as in a gap or a very light band, from about +0.48 to +1.08 eV.", "The remaining notes are on the crystal's structure and ground state.", "Another structure of this formula, one from Alexandria in space group C2/m too but with its atoms arranged differently, lies 49 meV per atom below the crystal."]}, "run_times": {"this_property": ["Our DFT code, r²SCAN single point with density of states (9 atoms, 486 k-points, 2,890-point k-mesh for the density of states): 58 s on 16 vCPUs (Intel Xeon)."]}}